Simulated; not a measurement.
{"formula": "C14H14Br2NbO4", "space_group": "C2/c", "property": "electric field gradients and quadrupole couplings", "method": {"name": "r²SCAN+rVV10", "program": "dft", "known_error": "In our tests on 74 crystals, none a known magnet or with a U, 83 quadrupole couplings lay typically 10% from the measured ones, but small ones can be far off, and in four salts with nearly degenerate d orbitals Fe's Mössbauer splittings were mostly 1.6 to 3 times too large."}, "notes": ["The gradients are for atoms at rest. Vzz is the tensor's principal value of largest size. A coupling is the size of eQVzz/h, for the isotope's tabulated quadrupole moment Q (Stone, IAEA, INDC(NDS)-0833, 2021). A site's number counts its element's sites in the structure's order.", "The gradients are those of the magnetic state, whose order, uneven filling of the orbitals or slight distortion can give a site a gradient or an asymmetry that the structure's symmetry forbids. Where it makes a site's atoms differ, the largest is given. An NQR line leaves out the hyperfine field of that order, which would split it.", "Our tests had no ²H. Where water or a CH₃, NH₃ or NH₄ group turns, a measured coupling is an average, and can be far smaller.", "The remaining notes are on the crystal's structure and ground state.", "Without a U, the gap in r²SCAN+rVV10 of a compound with moments on an open d shell can be several times too narrow.", "r²SCAN+rVV10 can choose the wrong magnetic order, or give one to a crystal that really has none."], "caution": "Some of these results are doubtful; see the notes after them.", "structure": {"cell": {"a": 19.421, "b": 7.219, "c": 14.242, "beta": 132.61}, "sites": [["Nb", "4e", 0, 0.0347, 0.25], ["H", "8f", 0.0163, 0.2387, 0.5992], ["H", "8f", 0.0769, 0.3623, 0.8242], ["H", "8f", 0.0984, 0.0904, 0.1432], ["H", "8f", 0.1296, 0.4132, 0.2068], ["H", "8f", 0.2005, 0.1789, 0.389], ["H", "8f", 0.1947, 0.3913, 0.7263], ["H", "8f", 0.2425, 0.382, 0.2595], ["C", "8f", 0.0635, 0.1671, 0.6897], ["C", "8f", 0.0931, 0.2311, 0.8064], ["C", "8f", 0.1071, 0.0062, 0.2133], ["C", "8f", 0.1523, 0.0938, 0.9008], ["C", "8f", 0.1609, 0.0534, 0.3421], ["C", "8f", 0.193, 0.1065, 0.0328], ["C", "8f", 0.1991, 0.4722, 0.2623], ["O", "8f", 0.1673, 0.217, 0.068], ["O", "8f", 0.2384, 0.4836, 0.3917], ["Br", "8f", 0.0624, 0.2978, 0.4181]], "relaxed_in": "r²SCAN+rVV10", "starting_structure": "a measured one from the Crystallography Open Database"}, "values": {"sites": {"Nb": {"Vzz_1e21_V_per_m2": 6.9, "asymmetry": 0.39, "isotope": "93Nb", "quadrupole_coupling_size_MHz": 53.4, "highest_NQR_line_MHz": 8.78}, "H1": {"Vzz_1e21_V_per_m2": 2.86, "asymmetry": 0.06, "isotope": "2H", "quadrupole_coupling_size_MHz": 0.198, "highest_NQR_line_MHz": 0.151}, "H2": {"Vzz_1e21_V_per_m2": 2.81, "asymmetry": 0.02, "isotope": "2H", "quadrupole_coupling_size_MHz": 0.194, "highest_NQR_line_MHz": 0.147}, "H3": {"Vzz_1e21_V_per_m2": 2.86, "asymmetry": 0.04, "isotope": "2H", "quadrupole_coupling_size_MHz": 0.197, "highest_NQR_line_MHz": 0.15}, "H4": {"Vzz_1e21_V_per_m2": 2.73, "asymmetry": 0.08, "isotope": "2H", "quadrupole_coupling_size_MHz": 0.189, "highest_NQR_line_MHz": 0.145}, "H5": {"Vzz_1e21_V_per_m2": 2.86, "asymmetry": 0.06, "isotope": "2H", "quadrupole_coupling_size_MHz": 0.198, "highest_NQR_line_MHz": 0.151}, "H6": {"Vzz_1e21_V_per_m2": 2.79, "asymmetry": 0.08, "isotope": "2H", "quadrupole_coupling_size_MHz": 0.193, "highest_NQR_line_MHz": 0.148}, "H7": {"Vzz_1e21_V_per_m2": 2.78, "asymmetry": 0.07, "isotope": "2H", "quadrupole_coupling_size_MHz": 0.192, "highest_NQR_line_MHz": 0.148}, "C1": {"Vzz_1e21_V_per_m2": 2.63, "asymmetry": 0.36}, "C2": {"Vzz_1e21_V_per_m2": 3.08, "asymmetry": 0.39}, "C3": {"Vzz_1e21_V_per_m2": 3.39, "asymmetry": 0.3}, "C4": {"Vzz_1e21_V_per_m2": 1.62, "asymmetry": 0.21}, "C5": {"Vzz_1e21_V_per_m2": 2.82, "asymmetry": 0.48}, "C6": {"Vzz_1e21_V_per_m2": 3.09, "asymmetry": 0.99}, "C7": {"Vzz_1e21_V_per_m2": 5.21, "asymmetry": 0.01}, "O1": {"Vzz_1e21_V_per_m2": -14.5, "asymmetry": 0.07, "isotope": "17O", "quadrupole_coupling_size_MHz": 8.97, "highest_NQR_line_MHz": 2.69}, "O2": {"Vzz_1e21_V_per_m2": 15.5, "asymmetry": 0.38, "isotope": "17O", "quadrupole_coupling_size_MHz": 9.57, "highest_NQR_line_MHz": 2.79}, "Br": {"Vzz_1e21_V_per_m2": 29.2, "asymmetry": 0.19, "Vzz_axis": "towards a neighbouring Nb", "isotope": "79Br", "quadrupole_coupling_size_MHz": 218, "highest_NQR_line_MHz": 110}}}, "ground_state": {"method": "r²SCAN+rVV10", "program": "dft", "energy_above_hull_meV_per_atom": 233, "magnetic_order": "antiferromagnetic"}, "notes_on_the_results": {"notes": ["By Löwdin's projections, Br's p orbital along the axis of Vzz holds 1.64 electrons, and the two across it 1.91 each on average. These counts move charge from anions to cations, so they compare only between sites with like neighbours, and to about 0.03 electron. In our tests such counts followed large changes of a gradient, but not always those of about 10%.", "Where the asymmetry is near 1, Vzz's sign and axis say little.", "The remaining notes are on the crystal's structure and ground state.", "The spins lie 7.1 Å or more apart and hardly couple, so they would be paramagnetic at all but the lowest temperatures."]}, "run_times": {"this_property": ["r²SCAN+rVV10 single point with electric field gradients (70 atoms, 60 k-points, spin-polarised): 5.8 min on 16 vCPUs (Intel Xeon).", "r²SCAN+rVV10 single point (70 atoms, 60 k-points, spin-polarised): 5.1 min on 16 vCPUs (Intel Xeon).", "Together these used 2.9 vCPU-hours."]}}